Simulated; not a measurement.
{"formula": "SmP3O9", "space_group": "C222_1", "property": "effective masses", "method": {"name": "r²SCAN without spin–orbit coupling or phonons, as the bare bands' conductivity masses, averaged over each edge's carriers at 300 K", "program": "Our DFT code and BoltzTraP2 26.3.1"}, "notes": ["A carrier's mass is the harmonic mean over directions.", "The distance to the next band is the least at one k-point, among the states within 0.1 eV of the edge.", "Real 4f levels, which are left out, can lie within the gap, and then take the place of a band edge.", "Values are capped at 50 mₑ. A heavier mass is only rough, and the interpolation's noise can make it far too light.", "Coordinates of k are in the reciprocal axes of the conventional cell.", "The remaining notes are on the crystal's structure and ground state.", "Sm is calculated as trivalent, with its 4f electrons held in the core, so their moment and levels are left out. Its PAW file is pslibrary's, regenerated with an added f projector that was set by agreement with VASP.", "Sm's empty 4f level may really lie below the conduction band, and narrow the gap.", "The gap in r²SCAN is usually too narrow, unless a real 4f level lies inside it."], "caution": "Some of these results are doubtful; see the notes after them.", "structure": {"cell": {"a": 8.483, "b": 11.118, "c": 7.249}, "sites": [["Sm", "4a", 0.1226, 0, 0], ["P", "4a", 0.7491, 0, 0], ["P", "8c", 0.0117, 0.3246, 0.545], ["O", "4b", 0, 0.6243, 0.25], ["O", "8c", 0.0183, 0.1937, 0.9618], ["O", "8c", 0.1379, 0.3906, 0.0462], ["O", "8c", 0.152, 0.0205, 0.3306], ["O", "8c", 0.158, 0.3733, 0.462]], "relaxed_in": "r²SCAN", "starting_structure": "a calculated one from the Materials Project"}, "values": {"electron_mass_mₑ": 0.55, "electron_masses_by_direction_mₑ": {"along c": 0.51, "along a": 0.56, "along b": 0.59}, "electron_density_of_states_mass_mₑ": 0.54, "effective_density_of_conduction_states_at_300_K_per_cm3": 1e+19, "conduction_bottom_at": "Γ", "distance_to_the_next_conduction_band_eV": 0.45, "hole_mass_mₑ": 3.4, "hole_masses_by_direction_mₑ": {"along b": 1.8, "along a": 3.1, "along c": "over 50"}, "hole_density_of_states_mass_mₑ": 8.3, "effective_density_of_valence_states_at_300_K_per_cm3": 6e+20, "valence_top_at": "zone-boundary point k = (0, 0, 0.5)", "distance_to_the_next_valence_band_eV": 0.0}, "ground_state": {"method": "r²SCAN", "program": "our DFT code", "energy_above_hull_meV_per_atom": 0, "magnetic_order_without_4f_moments": "none"}, "notes_on_the_results": {"notes": ["The valence band comes within 0.02 eV of its top at Γ too.", "Holes, whose edge lies at the zone-boundary point k = (0, 0, 0.5): 1.80 mₑ along b, 3.08 along a and 220 along c, with a harmonic mean of 3.39. Their band comes within 0.02 eV of that edge at Γ, where the gap counts as direct. Their density-of-states mass, with all bands and valleys, is 8.30 mₑ. Two bands meet at the edge, to within 5 meV.", "The remaining notes are on the crystal's structure and ground state.", "Learned potentials relaxed some other structures of this formula and put them higher, and DFT didn't calculate them, so one may still be lower."], "on_the_method": {"known_error": "We have no test on bands as narrow as its holes', whose masses depend strongly on the functional, and whose real carriers often hop as small polarons."}}, "run_times": {"this_property": ["Our DFT code, r²SCAN single point with band energies, 5 runs (26 atoms, 32 k-points): from 20 s (bands at 36 k-points) to 57 s (bands at 210 k-points) on 16 vCPUs (Intel Xeon), summing to 3.3 min.", "Our DFT code, r²SCAN single point with band energies (26 atoms, 32 k-points, bands at 1 k-point): 23 s on 4 vCPUs (Intel Xeon).", "BoltzTraP2, band interpolation and Boltzmann transport (26 atoms, 7 bands, 396 irreducible k-points): 4 s on 4 vCPUs (AMD EPYC).", "Together these used 55 vCPU-minutes."]}}